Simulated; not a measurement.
{"subject": "Diffusion of one Sn adatom at a close-packed step of Rh(100)", "series": ["Adatoms at a close-packed step of Rh(100), in which the adatom changes", "Sn adatoms at a close-packed step of metals' fcc (100) faces, in which the substrate's metal changes"], "substrate": "The cell has Rh₈₀ and one adatom, in 10.69 × 12.25 Å at 84°, and is 23.4 Å high. It was cut from the fcc crystal (a = 3.780 Å in PBEsol), with close-packed rows along x, and its lowest 40 atoms are held. The slab is the vicinal (9 1 1) face, whose straight steps have no kinks and lie only four or five rows apart. The clean slab was relaxed in each semilocal method, also from one random shake, which found nothing lower by over 0.02 eV. No other reconstruction was tried, whatever the real face does.", "method": {"PBEsol": "Plane-wave PAW in the DFT code, with a cutoff of 420 eV (the middle of a smooth one), 3 × 3 k-points centred on Γ, Gaussian smearing of 0.15 eV extrapolated to zero, and a dipole correction. Sites and saddles were run without spin, unless a test of each found a lower magnetic state. Each site and saddle is converged to 0.03 eV/Å on DFT's own forces, and each saddle's DFT curvature along its path is negative or nearly zero, unless a doubt says otherwise. Forces had an SCF tolerance of 1e-6 eV an atom, which is looser than the default. Each energy had the default, and the program's search for lower electronic states. In a magnetic slab that search keeps the order of the slab's moments.", "r²SCAN+rVV10": "Converged in the same way at its own lattice constant (+0.2%), with a cutoff of 450 eV. Its points began at PBEsol's, and it had no search of its own for other sites or paths.", "RPBE": "Converged in the same way at its own lattice constant (+1.9%), with a cutoff of 420 eV. Its points began at PBEsol's, and it had no search of its own for other sites or paths.", "search": "The learned potential PET-MAD-S v1.6.0 and then PET-OMAD-S v1.0.0, corrected to this case's 35 PBEsol points, proposed the structures. From 23 unlike places it found 4 sites and traced 6 paths between sites, and 1 exchange with one surface atom, of which DFT followed the lowest if it came within about 0.6 eV of the hops. Every energy here is DFT's, but which sites a saddle joins, and the stability of each point in other directions, rest on that corrected potential.", "left_out": "The energies have no zero-point or thermal part, and no spin–orbit coupling. The cell is neutral, and the surface has no defects but those named."}, "known_errors": ["Against 5 measured barriers along steps, r²SCAN+rVV10's median error is 35% (0.27 eV), and against 10 measured Ehrlich–Schwoebel barriers it is 0.15 eV (120% of their mean size), with 0.68 eV the worst. PBEsol's are 39% and 136%, and RPBE's 30% and 98%. Always guessing the median measured value would err by 18% and 0.05 eV (44%), so both miss our marks. It was noticed afterwards that one measured descent probably counts from a trap at the step's brink. Counted so, r²SCAN+rVV10's median error falls to 0.10 eV (85%), which still misses. Real steps have kinks, at which descent can be easier. On flat faces, mostly of metals, r²SCAN+rVV10's barriers have a median error of 26% against 87 measurements, which misses our mark of 20%.", "Against 26 measured adsorption energies of metal atoms, nearly all on metals, r²SCAN+rVV10's median error is 26% (0.53 eV; always guessing the measured median gives 15%), and it binds too strongly in 21. That misses our mark of 10%.", "A harder search from other starts, begun on another potential, was made for 7 random cases of this sort (1 slower one had not ended, and may do worse). It changed none of 27 barriers by over 0.03 eV, and 1 more had a value in only one of the searches. Rearranged structures are only met by chance, and it met one over 0.1 eV below the usual search's lowest in none of those cases.", "In 4 random cases at steps, one more layer with a finer k-mesh and more vacuum changed barriers by a mean of 0.02 eV (4% of their mean size) and at most 0.05 eV, and adsorption energies by a mean of 0.01 eV (1% or less of their mean size) and at most 0.01 eV. It changed one case's Ehrlich–Schwoebel barriers by more, from +0.09 to -0.06 eV by a hop, and from -0.07 to -0.16 by exchange. Wider terraces weren't tried. "], "meanings": "An adsorption energy is from the clean slab and the free atom, and is negative where the atom binds. The terrace's hop runs along the step, between the first and second rows behind the edge's own. A barrier for descending counts from the lowest site at the brink, or from the terrace's if the brink has none. An Ehrlich–Schwoebel barrier is the descent's saddle less that of the terrace's hop. In an exchange the adatom takes the place of an atom of the edge, and pushes it out to the step's foot. Exchange on the terrace and along the foot isn't covered, though on some (100) faces it is the terrace's easier move.", "doubts": ["Some of these results are doubtful; see the notes after them."], "energies_eV": {"barrier for hopping on the terrace": {"PBEsol": 0.763, "r²SCAN+rVV10": 0.757, "RPBE": 0.637}, "barrier for hopping along the step's foot": {"PBEsol": 0.512, "r²SCAN+rVV10": 0.536, "RPBE": 0.446}, "barrier for descending by a hop": {"PBEsol": 1.109, "r²SCAN+rVV10": 1.129, "RPBE": 0.913}, "Ehrlich–Schwoebel barrier, by a hop": {"PBEsol": 0.427, "r²SCAN+rVV10": 0.469, "RPBE": 0.35}, "barrier for descending by exchange": {"PBEsol": 1.416, "r²SCAN+rVV10": 1.31, "RPBE": 1.205}, "Ehrlich–Schwoebel barrier, by exchange": {"PBEsol": 0.734, "r²SCAN+rVV10": 0.649, "RPBE": 0.642}, "energy at the step's foot, from the terrace": {"PBEsol": -0.39, "r²SCAN+rVV10": -0.402, "RPBE": -0.289}, "adsorption energy at the step's foot": {"PBEsol": -6.075, "r²SCAN+rVV10": -6.02, "RPBE": -4.922}}, "agreement_between_methods": ["The barrier for hopping along the step's foot spans 0.090 eV among these 3 methods, or 18% of their mean size.", "The adsorption energy at the step's foot spans 1.153 eV among these 3 methods, or 20% of their mean size.", "Of descent by a hop and descent by exchange, descent by a hop is lower in PBEsol, r²SCAN+rVV10 and RPBE.", "They agree on the sign of each energy that more than one of them gives."], "rates_per_second": {"about": "At 25, 100, 250 and 400 °C, for crossing one copy of that saddle from the site that its barrier counts from, by transition-state theory with no tunnelling or recrossing. Every method takes PBEsol's prefactors, which treat the adatom alone, on a held slab, as a quantum harmonic oscillator. The prefactors haven't been checked against measurements, and an error of 0.1 eV in a barrier changes a rate 49-fold at 25 °C and 5.6-fold at 400 °C.", "hopping on the terrace": {"prefactor": "2.8e12, 2.8e12, 2.8e12, 2.8e12 (from vibrations of 2.9, 2.9 and 4.3 THz at the site, and 2.6 and 4.9 THz across the saddle)", "PBEsol": "3.5e-1, 1.4e2, 1.2e5, 5.4e6", "r²SCAN+rVV10": "4.5e-1, 1.7e2, 1.4e5, 6.0e6", "RPBE": "4.8e1, 7.0e3, 2.0e6, 4.7e7", "fastest_over_slowest": "1.3e2, 50, 16, 8.8"}, "hopping along the step's foot": {"prefactor": "2.9e12, 2.9e12, 2.9e12, 2.9e12 (from vibrations of 2.5, 3.5 and 4.1 THz at the site, and 2.8 and 4.6 THz across the saddle)", "PBEsol": "6.4e3, 3.5e5, 3.4e7, 4.2e8", "r²SCAN+rVV10": "2.5e3, 1.7e5, 2.0e7, 2.8e8", "RPBE": "8.4e4, 2.7e6, 1.5e8, 1.3e9", "fastest_over_slowest": "33, 16, 7.4, 4.7"}, "descending by a hop": {"prefactor": "2.7e12, 2.7e12, 2.7e12, 2.7e12 (from vibrations of 2.8, 2.8 and 4.3 THz at the site, and 2.6 and 5.0 THz across the saddle)", "PBEsol": "4.8e-7, 2.8e-3, 5.5e1, 1.3e4", "r²SCAN+rVV10": "2.2e-7, 1.5e-3, 3.5e1, 9.4e3", "RPBE": "9.9e-4, 1.2e0, 4.3e3, 3.9e5", "fastest_over_slowest": "4.5e3, 8.3e2, 1.2e2, 41"}, "descending by exchange": {"prefactor": "2.8e12, 2.8e12, 2.8e12, 2.8e12 (assumed to be that for hopping on the terrace, so these rates may be tenfold off or more)", "PBEsol": "3.2e-12, 2.1e-7, 6.4e-2, 7.0e1", "r²SCAN+rVV10": "2.0e-10, 5.7e-6, 6.7e-1, 4.3e2", "RPBE": "1.2e-8, 1.5e-4, 6.9e0, 2.7e3", "fastest_over_slowest": "3.7e3, 7.1e2, 1.1e2, 38"}}, "sites_and_saddles_in_PBEsol": {"terrace site": {"nearest_neighbours_A": "1 Rh at 2.65, 3 Rh at 2.66", "distance_beyond_the_edge's_row_A": -3.95, "height_over_the_edge's_row_A": 1.93, "most_displaced_atom_of_the_slab": "Rh, by 0.05 Å", "adatom's_Bader_charge_e": 0.51, "adatom's_Hirshfeld_moment_muB": 0.0, "change_in_the_work_function_eV": -0.17, "atoms_around_the_adatom_A": "Sn 0.00 0.00 0.00; Rh 1.36 -1.07 -2.01; Rh -1.36 -1.07 -2.01; Rh -1.36 1.62 -1.62; Rh 1.36 1.62 -1.62; Rh 0.00 0.53 -3.62"}, "saddle on the terrace": {"energy_over_the_terrace_site_eV": 0.763, "nearest_neighbours_A": "2 Rh at 2.55", "distance_beyond_the_edge's_row_A": -3.94, "height_over_the_edge's_row_A": 2.21, "most_displaced_atom_of_the_slab": "Rh, by 0.04 Å", "adatom's_Bader_charge_e": 0.54, "adatom's_Hirshfeld_moment_muB": 0.0, "change_in_the_work_function_eV": -0.25, "adatom's_rough_share_of_the_motion_along_the_path": 0.98, "atoms_around_the_adatom_A": "Sn 0.00 0.00 0.00; Rh 0.00 -1.03 -2.33; Rh 0.00 1.66 -1.93; Rh 2.67 -1.00 -2.31; Rh -2.67 -1.00 -2.30; Rh 2.67 1.63 -1.92; Rh -2.67 1.63 -1.92; Rh 1.34 0.57 -3.93; Rh -1.34 0.57 -3.93"}, "site at the brink": {"energy_over_the_terrace_site_eV": 0.081, "nearest_neighbours_A": "2 Rh at 2.65, 2 Rh at 2.68", "distance_beyond_the_edge's_row_A": -1.29, "height_over_the_edge's_row_A": 1.91, "most_displaced_atom_of_the_slab": "Rh, by 0.05 Å", "adatom's_Bader_charge_e": 0.49, "adatom's_Hirshfeld_moment_muB": 0.0, "change_in_the_work_function_eV": -0.15, "atoms_around_the_adatom_A": "Sn 0.00 0.00 0.00; Rh 1.36 -1.06 -2.02; Rh -1.36 -1.06 -2.02; Rh -1.36 1.60 -1.67; Rh 1.36 1.60 -1.67; Rh 0.00 0.54 -3.64"}, "saddle of the descent by a hop": {"energy_over_the_terrace_site_eV": 1.19, "nearest_neighbours_A": "2 Rh at 2.54", "distance_beyond_the_edge's_row_A": 0.92, "height_over_the_edge's_row_A": 1.97, "most_displaced_atom_of_the_slab": "Rh, by 0.04 Å", "adatom's_Bader_charge_e": 0.53, "adatom's_Hirshfeld_moment_muB": 0.0, "change_in_the_work_function_eV": -0.29, "adatom's_rough_share_of_the_motion_along_the_path": 1.0, "atoms_around_the_adatom_A": "Sn 0.00 0.00 0.00; Rh -1.35 -0.59 -2.06; Rh 1.35 -0.59 -2.06; Rh 0.00 1.07 -3.56; Rh 1.34 -3.21 -2.44; Rh -1.34 -3.21 -2.44"}, "saddle of the descent by exchange": {"energy_over_the_terrace_site_eV": 1.497, "nearest_neighbours_A": "1 Rh at 2.50, 1 Rh at 2.55, 1 Rh at 2.61, 1 Rh at 2.94", "distance_beyond_the_edge's_row_A": -0.82, "height_over_the_edge's_row_A": 1.39, "most_displaced_atom_of_the_slab": "Rh, by 1.37 Å, with its neighbours 1 Rh at 2.45, 1 Rh at 2.50, 1 Sn at 2.55, 1 Rh at 2.80 Å", "adatom's_Bader_charge_e": 0.54, "adatom's_Hirshfeld_moment_muB": 0.0, "change_in_the_work_function_eV": -0.17, "adatom's_rough_share_of_the_motion_along_the_path": 0.49, "atoms_around_the_adatom_A": "Sn 0.00 0.00 0.00; Rh -0.79 -1.75 -1.61; Rh -0.80 2.30 -0.76; Rh 2.02 1.13 -1.21; Rh 1.93 -1.56 -1.57; Rh 0.59 0.01 -3.15; Rh -3.28 1.09 -1.23; Rh -2.04 0.00 -3.19; Rh 0.63 2.68 -2.77; Rh -3.40 -1.57 -1.61"}, "site at the step's foot": {"energy_over_the_terrace_site_eV": -0.39, "nearest_neighbours_A": "2 Rh at 2.70, 2 Rh at 2.71, 1 Rh at 2.72", "distance_beyond_the_edge's_row_A": 2.73, "height_over_the_edge's_row_A": 0.16, "most_displaced_atom_of_the_slab": "Rh, by 0.05 Å", "adatom's_Bader_charge_e": 0.54, "adatom's_Hirshfeld_moment_muB": 0.0, "change_in_the_work_function_eV": -0.11, "atoms_around_the_adatom_A": "Sn 0.00 0.00 0.00; Rh 1.37 -1.04 -2.08; Rh -1.38 -1.04 -2.08; Rh 1.35 1.61 -1.70; Rh -1.36 1.61 -1.70; Rh 0.00 -2.66 -0.53; Rh 0.00 0.57 -3.74; Rh 2.69 -2.68 -0.57; Rh -2.70 -2.68 -0.57"}, "saddle along the step's foot": {"energy_over_the_terrace_site_eV": 0.122, "nearest_neighbours_A": "1 Rh at 2.56, 1 Rh at 2.69, 1 Rh at 2.81, 1 Rh at 2.82", "distance_beyond_the_edge's_row_A": 2.48, "height_over_the_edge's_row_A": 0.46, "most_displaced_atom_of_the_slab": "Rh, by 0.14 Å", "adatom's_Bader_charge_e": 0.54, "adatom's_Hirshfeld_moment_muB": 0.0, "change_in_the_work_function_eV": -0.11, "adatom's_rough_share_of_the_motion_along_the_path": 0.98, "atoms_around_the_adatom_A": "Sn 0.00 0.00 0.00; Rh -0.01 -0.76 -2.44; Rh -0.01 1.88 -1.93; Rh 1.34 -2.34 -0.79; Rh -1.35 -2.34 -0.79; Rh 2.69 -0.71 -2.31; Rh -2.70 -0.71 -2.31; Rh 2.67 1.89 -1.98; Rh -2.68 1.89 -1.98"}}, "clean_surface": {"work_function_eV": {"PBEsol": 5.1, "r²SCAN+rVV10": 5.05, "RPBE": 4.79}, "largest_Hirshfeld_moment_of_an_atom_muB": {"PBEsol": 0.0, "r²SCAN+rVV10": 0.63, "RPBE": 0.0}}, "free_atom": {"moment_muB": {"PBEsol": 2.0, "r²SCAN+rVV10": 2.0, "RPBE": 2.0}, "has_fractional_occupations_in": ["PBEsol"]}, "notes_on_the_results": {"doubts": ["For the terrace site, saddle on the terrace, site at the brink, saddle of the descent by a hop, saddle of the descent by exchange, site at the step's foot, saddle along the step's foot and clean slab, the program warned in r²SCAN+rVV10 that it couldn't confirm the electronic state as the lowest.", "The clean slab is magnetic in r²SCAN+rVV10 (up to 0.63 μB on an atom), but not in PBEsol and RPBE. That magnetism may be an error of the functional, which its values then carry."]}, "run_times": ["r²SCAN+rVV10 relaxation of a bulk metal in the DFT code (1 atoms): 9 s on 8 vCPUs (AMD EPYC).", "r²SCAN+rVV10 relaxation of a clean slab (80 atoms): 2,379 s on 16 vCPUs (AMD EPYC).", "PBEsol relaxation of a bulk metal in the DFT code (1 atoms): 8 s on 8 vCPUs (AMD EPYC).", "PBEsol relaxation of a clean slab, 2 runs (80 atoms): 96 to 329 s each on 16 vCPUs (AMD EPYC).", "search for sites and paths on the learned potential PET-MAD-S v1.6.0 (81 atoms): 283 s on 8 vCPUs (Intel Xeon).", "PBEsol single points that steer the search in the DFT code, 3 runs (81 atoms): 15 to 19 s each on one H100.", "search for sites and paths on the learned potential PET-OMAD-S v1.0.0, corrected to the DFT points so far, 2 runs (81 atoms): 245 to 257 s each on 8 vCPUs (AMD EPYC).", "PBEsol points that settle a minimum, and its search for lower states, in the DFT code, 3 runs (81 atoms): 34 to 58 s each on one H100.", "PBEsol points that settle a saddle, and its search for lower states, in the DFT code, 4 runs (81 atoms): 35 to 63 s each on one H100.", "PBEsol single point of a clean slab, with the search for lower states, in the DFT code (80 atoms): 294 s on 16 vCPUs (AMD EPYC).", "PBEsol states of a free atom in the DFT code (1 atoms): 70 s on 8 vCPUs (AMD EPYC).", "PBEsol single points for the adatom's vibrations in the DFT code, 6 runs (81 atoms): 22 to 33 s each on one H100.", "r²SCAN+rVV10 single point of a clean slab, with the search for lower states, in the DFT code (80 atoms): 3,438 s on 16 vCPUs (AMD EPYC).", "r²SCAN+rVV10 states of a free atom in the DFT code (1 atoms): 148 s on 8 vCPUs (AMD EPYC).", "r²SCAN+rVV10 points that settle a minimum, and its search for lower states, in the DFT code, 3 runs (81 atoms): 73 to 152 s each on one H100.", "r²SCAN+rVV10 points that settle a saddle, and its search for lower states, in the DFT code, 4 runs (81 atoms): 101 to 173 s each on one H100.", "RPBE relaxation of a bulk metal in the DFT code (1 atoms): 8 s on 8 vCPUs (AMD EPYC).", "RPBE relaxation of a clean slab, 2 runs (80 atoms): 199 to 441 s each on 16 vCPUs (AMD EPYC).", "RPBE single point of a clean slab, with the search for lower states, in the DFT code (80 atoms): 369 s on 16 vCPUs (AMD EPYC).", "RPBE states of a free atom in the DFT code (1 atoms): 39 s on 8 vCPUs (AMD EPYC).", "RPBE points that settle a minimum, and its search for lower states, in the DFT code, 3 runs (81 atoms): 30 to 52 s each on one H100.", "RPBE points that settle a saddle, and its search for lower states, in the DFT code, 4 runs (81 atoms): 33 to 49 s each on one H100."]}